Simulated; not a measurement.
{"formula": "YCrO4", "space_group": "I4_1/a", "property": "relaxed structure and formation energy", "method": {"name": "r²SCAN+U (U = 1 eV on Cr)", "program": "dft", "known_error": "On oxides and halides with a U in our tests, it missed measured formation enthalpies by 0.03 eV per atom and volumes by 1% on average. Its competing phases and elements may have used any of our builds. Put on one zero, their energies agreed within 0.13 meV per atom in nine of ten, but about one magnetic run in fifty ended in another state."}, "notes": ["A learned potential took the relaxation's first steps, and DFT finished it. No distortion of lower symmetry was looked for, except any that an order of spins or orbitals brings, so the crystal may be unstable against one.", "The hull is built from a list of measured and predicted phases of these elements, in the same method. Most of those were relaxed by a learned potential and then loosely by DFT, which in a few left the potential's cell as it was.", "The energies of the metals with a U, and of O₂, F₂ and Cl₂, each have a shift that is fitted to measured formation enthalpies.", "The formation energy is relative to hcp Y (ferromagnetic in r²SCAN, unlike the real metal; the moments lower that metal by about 40 meV per Y atom), Cr's fitted energy and O₂'s fitted energy.", "A real form can lie above another if it is made at high pressure or temperature. DFT can also misrank two forms, as r²SCAN puts rutile above anatase, and hcp Co above bcc.", "r²SCAN+U can choose the wrong magnetic order, or give one to a crystal that really has none."], "caution": "Some of these results are doubtful; see the notes after them.", "values": {"formation_energy_eV_per_atom": -2.781, "energy_above_hull_meV_per_atom": 10, "band_gap_eV": 0.51, "gap_is_direct": false, "least_direct_gap_eV": 0.85, "density_g_per_cm3": 4.83, "volume_Å3_per_atom": 11.73, "magnetic_order": "antiferromagnetic", "kind_of_order_is_decided_in_this_method": false, "net_moment_μB_per_formula_unit": 0.0, "dimensions_of_bonding": 3, "is_polar": false, "nearest_neighbours_Å": {"Cr–O": 1.71, "Y–O": 2.33}, "neighbours": {"Y": "8 O (4 at 2.33 and 4 at 2.40 Å) [YO₈ triangular dodecahedron]", "Cr": "4 O at 1.71 Å [CrO₄ tetrahedron, angles 105 to 119°]", "O": "1 Cr at 1.71 Å and 2 Y at 2.33 and 2.40 Å"}, "shortest_distances_of_other_pairs_Å": {"Y–Cr": 3.54, "Y–Y": 3.76, "Cr–Cr": 3.76}, "lowest_mixture_of_other_formulas": [{"formula": "Y2Cr3O12", "space_group": "Pba2", "share_of_atoms": 0.567, "formation_energy_eV_per_atom": -2.413, "structure_is_by_analogy": true}, {"formula": "YCrO3", "space_group": "Pnma", "share_of_atoms": 0.222, "formation_energy_eV_per_atom": -3.226, "structure_is_from": "the Materials Project"}, {"formula": "Y5Cr2O12", "space_group": "C2", "share_of_atoms": 0.211, "formation_energy_eV_per_atom": -3.315, "structure_is_by_analogy": true}], "energy_above_that_mixture_meV_per_atom": 2}, "measured": ["The measured magnetic order is antiferromagnetic, at low temperature (quoted by Climent Pascual et al., Physical Review B, 2010).", "The measured Néel temperature is 18.5 K (quoted by Climent Pascual et al., Physical Review B, 2010).", "The measured bulk modulus is 151 GPa, at room temperature, by high-pressure x-ray diffraction, on a powder (Errandonea et al., arXiv:1201.5249, 2012).", "A real order can be non-collinear, or repeat over a longer distance than any of the few arrangements that are calculated.", "Measured on YCrO4 (I41/amd): volume 13.17 Å³/atom (diffraction)."], "structure": {"origin_choice": 2, "cell": {"a": 5.002, "c": 11.254}, "sites": [["Y", "4a", 0, 0.25, 0.125], ["Cr", "4b", 0, 0.25, 0.625], ["O", "16f", 0.1428, 0.0069, 0.2976]], "relaxed_in": "r²SCAN+U (U = 1 eV on Cr)", "before_relaxation": {"source": "a calculated one from the Materials Project", "space_group": "I4_1/a", "origin_choice": 2, "cell": {"a": 5.068, "c": 11.412}, "sites": [["Y", "4a", 0, 0.25, 0.125], ["Cr", "4b", 0, 0.25, 0.625], ["O", "16f", 0.1445, 0.0078, 0.2974]]}}, "notes_on_the_results": {"notes": ["Through its 8 O, Y shares edges with 4 Y, and corners with 8 Cr. Through its 4 O, Cr shares corners with 8 Y.", "The crystal lies 10 meV per atom above another structure of this formula, a measured one (COD 1008143) in space group I4_1/amd. That structure has a formation energy of −2.792 eV per atom and 13.2 Å³ per atom, and is listed with 12 atoms in its primitive cell. On its own mesh of k-points, that structure's gap is 0.4 eV in r²SCAN+U (a full calculation may find another magnetic order, and a gap that differs by about 1 eV).", "The relaxed crystal is itself among the listed phases, one from the Materials Project, and the Materials Project or the COD lists a sample in its space group.", "The magnetic order is undecided, since the lowest states are too close to rank with confidence.", "The gap depends on the order: in r²SCAN+U and on the same k-points, another state, with a net moment of 1.0 μB per formula unit, has a gap that is 0.28 eV narrower.", "Occupations of the d shells' natural orbitals, out of 1 for each spin, with U = 1 eV on Cr: Cr, majority 0.97, 0.45, 0.42, 0.38 × 2 and minority 0.39, 0.35 × 2, 0.33, 0.24.", "The electrons with a U may settle in several states, and this is the lowest that a search found in this cell.", "The band gap is indirect, from a point near k = (0.08, 0.47, 0.03) to the zone-boundary point k = (0, 0, 1). The least direct gap lies at Γ. Here k is in the reciprocal axes of the conventional cell.", "In our tests on oxides of tetravalent or pentavalent Cr, so narrow a gap in r²SCAN with a U was typically a quarter of HSE06's. So it may be several times too narrow, though the only one that we could set against measurement was too wide."]}, "run_times": {"relaxation_and_ground_state": ["r²SCAN+U single point, 12 runs (12 atoms): from 8 s (128 k-points, light settings) to 29 s (256 k-points, spin-polarised) on 4 vCPUs (AMD EPYC), summing to 2.9 min.", "r²SCAN+U single point, 7 runs (24 atoms, spin-polarised, light settings): from 8 s (64 k-points) to 65 s (128 k-points) on 16 vCPUs (AMD EPYC), summing to 2.4 min.", "r²SCAN+U search for the lowest filling of the orbitals, 2 runs (12 atoms, 16 k-points, spin-polarised, light settings): 5 to 32 s each on 4 vCPUs (AMD EPYC).", "r²SCAN+U relaxation (12 atoms, 128 k-points, spin-polarised, 4 steps): 17 s on 16 vCPUs (AMD EPYC).", "r²SCAN+U single point with band energies, 2 runs (12 atoms, 256 k-points, spin-polarised): 11 s (bands at 24 k-points) and 19 s (bands at 143 k-points) on 16 vCPUs (AMD EPYC).", "Together these used 65 vCPU-minutes."]}}